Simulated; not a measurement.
{"formula": "ScFe4B", "space_group": "P6/mmm", "property": "magnetic ground state among collinear orders", "method": {"name": "r²SCAN", "program": "dft", "known_error": "On metals of V to Ni other than oxides and halides in our tests, it told rightly whether a magnet has a net moment or is an antiferromagnet in 82 of 96, made strong magnets' net moments 14% too large on average, and gave moments to 13 of 22 that have no magnetic order. Its competing phases and elements may have used any of our builds. Put on one zero, their energies agreed within 0.13 meV per atom in nine of ten, but about one magnetic run in fifty ended in another state."}, "notes": ["The moments are spins alone, and a site's is that within a sphere whose radius is about 0.4 of its atom's shortest bond.", "A label such as Sc1 counts that element's sites, in the structure's order.", "Moments that are too large can reverse the polarisation's sign, as they do in iron.", "r²SCAN puts the magnetic metals Cr, Fe and Co too low in energy beside many of their compounds, so one that has been made can seem unstable, most of all where that element is among its competing phases.", "In our tests r²SCAN made most magnetic metals' net moments too large, a few by over half. A weak moment can be several times too large, and even a large one may not be real."], "caution": "Some of these results are doubtful; see the notes after them.", "structure": {"cell": {"a": 4.95, "c": 6.983}, "sites": [["Sc", "1a", 0, 0, 0], ["Sc", "1b", 0, 0, 0.5], ["Fe", "2c", "1/3", "2/3", 0], ["Fe", "6i", 0.5, 0, 0.2854], ["B", "2d", "1/3", "2/3", 0.5]], "relaxed_in": "r²SCAN", "starting_structure": "a calculated one from the Alexandria database"}, "values": {"magnetic_order": "ferromagnetic", "kind_of_order_is_decided_in_this_method": true, "net_moment_μB_per_formula_unit": 8.26, "magnetisation_T": 1.3, "site_moments_μB": {"Sc1": -0.43, "Sc2": -0.45, "Fe1": 2.77, "Fe2": 2.21, "B": -0.18}, "spin_polarisation_at_fermi_level_percent": -10, "list_of_orders": [{"order": "parallel spins", "energy_meV_per_magnetic_atom": 0}, {"order": "spins opposed in none of the Fe1–Fe2 pairs at 2.45 Å, all of the Fe2–Fe2 pairs at 3.00 Å and none at 3.99 Å", "energy_meV_per_magnetic_atom": 32}, {"order": "spins opposed in half of the Fe1–Fe2 pairs at 2.45 Å, half of the Fe2–Fe2 pairs at 3.00 Å and all at 3.99 Å", "energy_meV_per_magnetic_atom": 149}, {"order": "spins opposed in all of the Fe1–Fe2 pairs at 2.45 Å, all of the Fe2–Fe2 pairs at 3.00 Å and none at 3.99 Å", "energy_meV_per_magnetic_atom": 279}]}, "ground_state": {"method": "r²SCAN", "program": "dft", "energy_above_hull_meV_per_atom": 87}, "notes_on_the_results": {"notes": ["By their coarse meshes of k-points, the list's energies can be several meV off.", "The polarisation is averaged over about 0.1 eV, and is negative since it favours the minority spin.", "The opposed moments on Sc are too small to count in the order's name, and over 0.5 μB they would make it ferrimagnetic.", "This is the lowest state found from 19 collinear starts. The list's distances and energies, per Fe, are from rougher runs with fewer k-points, on the structure relaxed from parallel spins. With the two compared states relaxed and with the full k-points, the best other state lies 32 meV per Fe higher. The list leaves out further states, from +168 up."]}}